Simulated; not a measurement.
{"formula": "C8H8Br2CoN4", "space_group": "I4_122", "property": "phonon spectrum", "method": {"name": "harmonic phonons by finite displacements in r²SCAN+rVV10", "program": "The DFT code for the forces and phonopy 4.13 for the interpolation, with our own scripts for the force constants and sums", "known_error": "In our tests of r²SCAN on magnetic insulators, mostly with a U, the highest optical frequency at Γ, without any longitudinal shift, was typically 1% from the measured one and at worst 35% (17 crystals), and the entropy, which lacks the spins' part, up to 22% too low (4)."}, "notes": ["The force constants are from frozen waves at 4 distinct wavevectors, on a superlattice that is at least 14 Å across.", "The LO–TO splitting is from Born charges and ε∞ found by perturbation theory with PBEsol+U, on the crystal as relaxed in PBEsol+U, with a U of 3.32 eV on Co, so the longitudinal modes and the highest frequency are less sure than the rest.", "The sums over the modes are given whether or not the crystal survives to each temperature, and leave out anharmonicity, thermal expansion and the spins' part.", "An instability between the calculated wavevectors could be missed, as could a weak one to a uniform strain.", "The Debye temperature is that of a Debye spectrum with the same mean frequency, and can lie far from the usual one, which rests on the sound waves.", "The dispersion's lines are in the reciprocal axes of the conventional cell, and run from Γ up to the wave that doubles the primitive cell. A point with * is interpolated, which is least sure for the lowest branches, and can make a real mode imaginary. At ζ = 0 the longitudinal modes have their shift for that direction. Only the lowest and the highest modes are listed, and … stands for the rest.", "Wavevectors q are in the reciprocal axes of the conventional cell.", "The remaining notes are on the crystal's structure and ground state.", "Without a U, the gap in r²SCAN+rVV10 of a compound with moments on an open d shell can be several times too narrow.", "r²SCAN+rVV10 can choose the wrong magnetic order, or give one to a crystal that really has none."], "caution": "Some of these results are doubtful; see the notes after them.", "structure": {"cell": {"a": 7.478, "c": 19.612}, "sites": [["Co", "4a", 0, 0, 0], ["C", "8f", 0.583, 0.25, 0.125], ["C", "8f", 0.9403, 0.25, 0.125], ["C", "16g", 0.1621, 0.679, 0.9249], ["N", "16g", 0.1418, 0.6581, 0.1743], ["H", "8f", 0.0849, 0.25, 0.125], ["H", "8f", 0.4386, 0.25, 0.125], ["H", "16g", 0.0919, 0.6141, 0.9663], ["Br", "8d", 0.2437, 0.2437, 0]], "relaxed_in": "r²SCAN+rVV10", "starting_structure": "a measured one from the Crystallography Open Database"}, "values": {"has_imaginary_modes": null, "highest_frequency_cm-1": 3220, "optical_frequencies_at_gamma_cm-1": [42, 42, 62, 62, 68, 74, 87, 88, 91, 91, 95, 110, 120, 120, 122, 123, 137, 137, 145, 152, 153, 159, 159, 167, 167, 170, 177, 184, 184, 190, 196, 198, 199, 228, 228, 253, 260, 262, 262, 369, 369, 380, 385, 445, 445, 457, 457, 659, 659, 663, 666, 695, 695, 696, 699, 718, 718, 725, 728, 828, 828, 831, 832, 964, 965, 965, 965, 995, 995, 999, 1000, 1016, 1016, 1020, 1022, 1035, 1035, 1036, 1041, 1088, 1088, 1088, 1091, 1098, 1098, 1098, 1101, 1157, 1157, 1162, 1166, 1216, 1216, 1227, 1231, 1276, 1276, 1278, 1282, 1374, 1374, 1378, 1378, 1418, 1418, 1427, 1429, 1487, 1487, 1487, 1490, 1593, 1593, 1593, 1595, 1617, 1617, 1621, 1626, 3192, 3192, 3194, 3194, 3199, 3200, 3201, 3202, 3207, 3207, 3208, 3208, 3219, 3219, 3220, 3220], "frequencies_at_zone_boundary_cm-1": {"q = (0, 0, 1)": [26, 36, 38, 40, 60, 64, 66, 66, 79, 79, 88, 88, 88, 88, 114, 114, 119, 124, 129, 140, 140, 143, 147, 148, 148, 161, 166, 166, 172, 175, 175, 195, 195, 197, 197, 200, 220, 238, 258, 258, 260, 264, 367, 371, 383, 383, 443, 447, 457, 457, 657, 660, 665, 665, 694, 697, 698, 698, 716, 720, 728, 728, 827, 830, 832, 832, 964, 965, 965, 966, 993, 997, 999, 999, 1015, 1017, 1021, 1021, 1032, 1038, 1039, 1039, 1086, 1089, 1089, 1089, 1095, 1100, 1100, 1100, 1157, 1158, 1164, 1164, 1215, 1216, 1230, 1230, 1275, 1278, 1280, 1280, 1371, 1376, 1378, 1378, 1417, 1419, 1428, 1428, 1486, 1489, 1490, 1490, 1591, 1594, 1594, 1595, 1616, 1619, 1626, 1626, 3192, 3192, 3194, 3194, 3199, 3199, 3201, 3201, 3208, 3208, 3208, 3208, 3219, 3219, 3220, 3220], "q = (1/2, 1/2, 0)": [28, 35, 51, 52, 56, 59, 61, 61, 67, 72, 91, 97, 101, 109, 111, 113, 114, 120, 120, 131, 142, 143, 160, 160, 161, 162, 163, 166, 180, 181, 183, 185, 190, 191, 193, 197, 226, 230, 262, 263, 264, 265, 370, 371, 373, 374, 449, 450, 451, 453, 660, 662, 662, 663, 691, 693, 693, 695, 720, 720, 720, 721, 830, 831, 831, 832, 967, 969, 969, 971, 996, 997, 998, 998, 1016, 1016, 1017, 1017, 1033, 1036, 1036, 1039, 1088, 1089, 1090, 1091, 1094, 1095, 1095, 1095, 1159, 1160, 1162, 1164, 1223, 1224, 1234, 1235, 1276, 1278, 1279, 1281, 1375, 1376, 1378, 1378, 1424, 1424, 1427, 1427, 1485, 1485, 1485, 1486, 1591, 1592, 1593, 1594, 1620, 1620, 1621, 1622, 3192, 3192, 3193, 3193, 3200, 3200, 3200, 3200, 3209, 3209, 3209, 3209, 3219, 3219, 3219, 3219], "q = (1/2, 0, 1/2)": [32, 37, 39, 48, 55, 59, 60, 65, 67, 74, 84, 86, 98, 106, 111, 117, 119, 120, 126, 133, 135, 141, 150, 159, 160, 161, 168, 170, 175, 182, 185, 188, 189, 194, 194, 204, 225, 232, 252, 258, 261, 270, 371, 373, 376, 377, 448, 451, 452, 453, 660, 661, 663, 664, 691, 694, 697, 697, 716, 722, 723, 724, 829, 830, 831, 832, 964, 964, 969, 970, 995, 997, 997, 1000, 1015, 1018, 1019, 1019, 1033, 1036, 1038, 1040, 1088, 1088, 1090, 1090, 1094, 1096, 1099, 1099, 1156, 1160, 1160, 1167, 1222, 1222, 1229, 1229, 1277, 1277, 1279, 1280, 1374, 1375, 1376, 1380, 1422, 1423, 1424, 1430, 1485, 1485, 1488, 1488, 1592, 1592, 1594, 1595, 1617, 1621, 1621, 1624, 3192, 3193, 3193, 3194, 3199, 3200, 3200, 3201, 3208, 3208, 3208, 3209, 3219, 3220, 3220, 3220]}, "dispersion_cm-1": {"(ζ, 0, 0)": {"ζ = 0": [0, 0, 0, 42, 42, 62, 63, 68, 74, 87, 88, 91, 92, 95, 110, 120, 122, "…", 3208, 3219, 3219, 3220, 3220], "ζ = 1/2*": [30, 36, 46, 50, 52, 56, 58, 65, 66, 74, 81, 95, 96, 103, 112, "…", 3209, 3219, 3220, 3220, 3220], "ζ = 1": [26, 36, 38, 40, 60, 64, 66, 66, 79, 79, 88, 88, 88, 88, 114, 114, 119, 124, 129, "…", 3208, 3208, 3208, 3208, 3219, 3219, 3220, 3220]}, "(ζ, ζ, 0)": {"ζ = 0": [0, 0, 0, 42, 42, 62, 63, 68, 74, 87, 88, 91, 92, 95, 110, 120, 122, "…", 3208, 3219, 3219, 3220, 3220], "ζ = 1/4*": [29, 33, 37, 44, 52, 56, 65, 66, 67, 81, 84, 90, 95, 97, 111, "…", 3208, 3219, 3219, 3220, 3220], "ζ = 1/2": [28, 35, 51, 52, 56, 59, 61, 61, 67, 72, 91, 97, 101, 109, 111, "…", 3200, 3200, 3209, 3209, 3209, 3209, 3219, 3219, 3219, 3219]}, "(0, 0, ζ)": {"ζ = 0": [0, 0, 0, 42, 42, 62, 62, 68, 74, 88, 88, 91, 91, 95, 110, 120, 120, 123, 130, 137, 137, 145, "…", 3208, 3208, 3219, 3219, 3220, 3220], "ζ = 1/2*": [18, 21, 40, 40, 43, 60, 66, 68, 73, 88, 88, 89, 89, 92, 111, 114, "…", 3208, 3219, 3219, 3220, 3220], "ζ = 1": [26, 36, 38, 40, 60, 64, 66, 66, 79, 79, 88, 88, 88, 88, 114, 114, 119, 124, 129, "…", 3208, 3208, 3208, 3208, 3219, 3219, 3220, 3220]}}, "density_of_states": {"bin_width_cm-1": 200, "percent_of_modes": [26, 8, 3, 9, 9, 15, 9, 9, 3, 0, 0, 0, 0, 0, 0, 4, 7]}, "mean_frequency_cm-1": 1026, "mean_frequency_by_element_cm-1": {"Co": 179, "C": 861, "N": 725, "H": 1680, "Br": 95}, "debye_temperature_of_the_mean_frequency_K": 1968, "widest_gap_cm-1": 1566, "branch_groups": [{"branches": 36, "range_cm-1": [0, 207], "kinetic_energy_percent": {"C": 34, "Br": 33, "N": 16, "Co": 11}}, {"branches": 2, "range_cm-1": [220, 238], "kinetic_energy_percent": {"Co": 58, "C": 24, "N": 15}}, {"branches": 4, "range_cm-1": [252, 270], "kinetic_energy_percent": {"C": 39, "N": 32, "Co": 18, "H": 11}}, {"branches": 4, "range_cm-1": [367, 385], "kinetic_energy_percent": {"C": 55, "H": 31, "N": 13}}, {"branches": 4, "range_cm-1": [443, 457], "kinetic_energy_percent": {"N": 64, "C": 22, "H": 14}}, {"branches": 4, "range_cm-1": [657, 666], "kinetic_energy_percent": {"N": 49, "C": 45}}, {"branches": 4, "range_cm-1": [691, 699], "kinetic_energy_percent": {"C": 70, "N": 24}}, {"branches": 4, "range_cm-1": [716, 728], "kinetic_energy_percent": {"H": 53, "C": 26, "N": 21}}, {"branches": 4, "range_cm-1": [827, 833], "kinetic_energy_percent": {"H": 58, "C": 27, "N": 16}}, {"branches": 4, "range_cm-1": [964, 971], "kinetic_energy_percent": {"H": 68, "C": 29}}, {"branches": 4, "range_cm-1": [993, 1000], "kinetic_energy_percent": {"H": 71, "C": 28}}, {"branches": 4, "range_cm-1": [1015, 1022], "kinetic_energy_percent": {"H": 67, "C": 32}}, {"branches": 4, "range_cm-1": [1032, 1041], "kinetic_energy_percent": {"N": 64, "C": 32}}, {"branches": 8, "range_cm-1": [1086, 1101], "kinetic_energy_percent": {"C": 47, "H": 40, "N": 13}}, {"branches": 4, "range_cm-1": [1156, 1167], "kinetic_energy_percent": {"C": 53, "H": 43}}, {"branches": 4, "range_cm-1": [1215, 1235], "kinetic_energy_percent": {"H": 71, "C": 24}}, {"branches": 4, "range_cm-1": [1275, 1282], "kinetic_energy_percent": {"C": 59, "N": 37}}, {"branches": 4, "range_cm-1": [1371, 1380], "kinetic_energy_percent": {"H": 86}}, {"branches": 4, "range_cm-1": [1417, 1430], "kinetic_energy_percent": {"N": 47, "H": 36, "C": 17}}, {"branches": 4, "range_cm-1": [1485, 1490], "kinetic_energy_percent": {"H": 48, "C": 42}}, {"branches": 4, "range_cm-1": [1591, 1595], "kinetic_energy_percent": {"C": 67, "N": 18, "H": 15}}, {"branches": 4, "range_cm-1": [1616, 1626], "kinetic_energy_percent": {"C": 77, "N": 12, "H": 11}}, {"branches": 12, "range_cm-1": [3192, 3209], "kinetic_energy_percent": {"H": 92}}, {"branches": 4, "range_cm-1": [3219, 3220], "kinetic_energy_percent": {"H": 91}}], "zero_point_energy_meV_per_atom": 190.8, "vibrational_free_energy_meV_per_atom": {"50 K": 190, "100 K": 189, "200 K": 181, "298 K": 170, "600 K": 113, "1000 K": 0}, "vibrational_entropy_J_per_K_mol_atoms": {"50 K": 1.8, "100 K": 4.7, "200 K": 9.4, "298 K": 13.2, "600 K": 22.5, "1000 K": 31.8}, "isochoric_heat_capacity_J_per_K_mol_atoms": {"50 K": 2.9, "100 K": 5.5, "200 K": 8.2, "298 K": 10.5, "600 K": 16.3, "1000 K": 20.0}, "isochoric_specific_heat_at_298_K_J_per_g_K": 0.64, "mean_on_site_force_constant_N_per_m": {"Co": 129, "C": 832, "N": 627, "H": 234, "Br": 51}, "rms_displacement_along_one_axis_at_298_K_Å": null, "rms_displacement_along_one_axis_at_0_K_Å": null, "rms_displacement_by_axis_at_298_K_Å": null}, "ground_state": {"method": "r²SCAN+rVV10", "program": "dft", "energy_above_hull_meV_per_atom": 223, "magnetic_order": "antiferromagnetic"}, "notes_on_the_results": {"notes": ["The optical frequencies at Γ are without the shift of the longitudinal modes, which takes none above the highest.", "The zone's boundary is listed only where a wave doubles the cell. The softest mode there has 44% of its kinetic energy on Br and 43% on C, and moves the atoms mostly perpendicular to c. H moves furthest.", "A mode at Γ or on the zone's boundary is too soft, beside the calculation's noise, to be sure of its frequency or that it's real, so the displacements are unsettled and may be far off, and the sums at 50 to 200 K are less sure than the rest.", "The forces are those of its calculated antiferromagnetic order at 0 K."]}, "run_times": {"this_property": ["r²SCAN+rVV10 single point, 166 runs (spin-polarised): from 46 s (46 atoms, 72 k-points) to 3.9 min (92 atoms, 36 k-points) on 16 vCPUs (AMD EPYC), summing to 6.0 h.", "PBEsol+U single point, 3 runs (46 atoms, spin-polarised): from 10 s (3×3×3 k-mesh) to 23 s (75 k-points) on 16 vCPUs (AMD EPYC), summing to 48 s.", "PBEsol+U search for the lowest filling of the orbitals (46 atoms, 9 k-points, spin-polarised, light settings): 75 s on 4 vCPUs (AMD EPYC).", "PBEsol+U relaxation (46 atoms, 3×3×3 k-mesh, spin-polarised, 8 steps): 30 s on 16 vCPUs (AMD EPYC).", "PBEsol+U single point with band energies, 3 runs (46 atoms, 75 k-points, spin-polarised): from 57 s (bands at 48 k-points) to 72 s (bands at 58 k-points) on 16 vCPUs (AMD EPYC), summing to 3.1 min.", "PBEsol+U DFPT permittivity and Born charges with their ground state (46 atoms, 32 k-points, 32-point k-mesh for the field's response in a reduced basis, spin-polarised): 7.6 min on 16 vCPUs (AMD EPYC).", "phonopy, phonon spectrum and thermal properties from given force constants (46 atoms): 12 s on 4 vCPUs (AMD EPYC).", "phonopy, phonon density of states from given force constants (46 atoms): 6 s on 4 vCPUs (AMD EPYC).", "phonopy, phonon dispersion from given force constants (46 atoms): 3 s on 4 vCPUs (AMD EPYC).", "Together these used 100 vCPU-hours."]}}